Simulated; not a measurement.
{"formula": "ScAgAl2", "space_group": "P4/mmm", "property": "electric field gradients and quadrupole couplings", "method": {"name": "r²SCAN", "program": "dft", "known_error": "In our tests on 74 crystals, 83 quadrupole couplings of various elements lay typically 10% from the measured ones, and within 25% four times in five, though small ones can be far off."}, "notes": ["The gradients are for atoms at rest. Vzz is the tensor's principal value of largest size. A coupling is the size of eQVzz/h, for the isotope's tabulated quadrupole moment Q (Stone, IAEA, INDC(NDS)-0833, 2021)."], "caution": "Some of these results are doubtful; see the notes after them.", "values": {"sites": {"Sc": {"Vzz_1e21_V_per_m2": 0.05, "asymmetry": 0.0, "isotope": "45Sc", "quadrupole_coupling_size_MHz": 0.281, "highest_NQR_line_MHz": 0.06}, "Ag": {"Vzz_1e21_V_per_m2": 0.41, "asymmetry": 0.0}, "Al": {"Vzz_1e21_V_per_m2": 1.88, "asymmetry": 0.43, "Vzz_axis": "at right angles to c", "isotope": "27Al", "quadrupole_coupling_size_MHz": 6.66, "highest_NQR_line_MHz": 1.93}}}, "structure": {"cell": {"a": 4.136, "c": 4.118}, "sites": [["Sc", "1a", 0, 0, 0], ["Ag", "1c", 0.5, 0.5, 0], ["Al", "2e", 0, 0.5, 0.5]], "relaxed_in": "r²SCAN", "starting_structure": "a calculated one from the Alexandria database"}, "ground_state": {"method": "r²SCAN", "program": "dft", "energy_above_hull_meV_per_atom": 57, "magnetic_order": "none"}, "notes_on_the_results": {"notes": ["By Löwdin's projections, Al's p orbital along the axis of Vzz holds 0.72 electrons, and the two across it 0.87 each on average. These counts move charge from anions to cations, so they compare only between sites with like neighbours, and to about 0.03 electron. In our tests an imbalance of under 0.2 electron followed the gradient poorly.", "At Sc and Ag, a coarser mesh of k-points may change the gradient by up to a quarter, or by 0.04 × 10²¹ V/m² where it is small.", "The remaining notes are on the crystal's structure and ground state.", "Another structure of this formula, one from Alexandria in space group Pnma, lies 38 meV per atom below the crystal."]}, "run_times": {"this_property": ["r²SCAN single point with electric field gradients (4 atoms, 13,718 k-points): 16 s on 16 vCPUs (Intel Xeon).", "r²SCAN single point with electric field gradients (4 atoms, 5,488 k-points): 22 s on 4 vCPUs (Intel Xeon).", "r²SCAN single point (4 atoms, 2,816 k-points): 12 s on 4 vCPUs (Intel Xeon).", "Together these used 6.5 vCPU-minutes."]}}